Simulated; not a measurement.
{"formula": "TlPbCo2Cl8", "space_group": "R-3", "property": "magnetocrystalline anisotropy and orbital moments", "method": {"name": "r²SCAN with spin–orbit coupling, by second variation with a local stand-in for r²SCAN's exchange–correlation kernel in the spins' response", "program": "dft", "known_error": "On 20 ferromagnetic metals in our tests, given their measured structures and orders, it had the measured easy direction for 15 and the anisotropy constant within a factor of two for 10, but another order can reverse its sign."}, "notes": ["These values belong to the calculated collinear order, which may well not be the real one, and another order would have others.", "The finest k-mesh has 1,568 points, with 173 empty bands and a smearing of 0.1 eV.", "An element's sites are numbered as they come in the structure.", "The remaining notes are on the crystal's structure and ground state.", "r²SCAN+U+rVV10 can choose the wrong magnetic order, or give one to a crystal that really has none."], "caution": "The crystal's structure or ground state is in some doubt; see the notes after the results.", "values": {"anisotropy_constant_MJ_per_m3": null}, "structure": {"cell": {"a": 6.38, "c": 26.786}, "sites": [["Tl", "3a", 0, 0, 0], ["Pb", "3b", 0, 0, 0.5], ["Co", "6c", 0, 0, 0.2538], ["Cl", "6c", 0, 0, 0.3358], ["Cl", "18f", -0.017, 0.3496, 0.4403]], "relaxed_in": "r²SCAN+U+rVV10 (U = 2.3 eV on Co)", "starting_structure": "a calculated one from the Alexandria database"}, "ground_state": {"method": "r²SCAN+U+rVV10", "program": "dft", "energy_above_hull_meV_per_atom": 130, "magnetic_order": "ferromagnetic", "kind_of_order_is_decided_in_this_method": false}, "notes_on_the_results": {"notes": ["None of the figures below is given as a value, since it is an oxide or a halide that comes out as a metal, which is often false and then spoils the anisotropy.", "Spin–orbit coupling is added to the collinear state by second variation. In r²SCAN the spin moments within atomic spheres are Pb 0.05, Co 2.63, Cl1 0.15, Cl2 0.12 μB. This calculation leaves out the U, so its moments and gap differ from the ground state's. The net spin moment gives μ₀M = 0.26 T.", "The easy axis comes out as c. Spins at right angles to it, along a, cost 0.354 meV per magnetic atom more, so K = 0.360 MJ/m³, to within about 0.023 from the k-points and their smearing.", "Orbital moments within atomic spheres, in second variation, with the spins along c and then along a, and positive where parallel to the atom's spin: Co 0.097 and 0.083; Cl1 0.004 and 0.003 μB.", "The remaining notes are on the crystal's structure and ground state.", "The magnetic order is undecided, since the lowest states are too close to rank with confidence.", "The ground state's Fermi level lies about 0.3 eV below a gap of about 2.7 eV, with 1 hole between them for every 12 atoms.", "The crystal comes out as a metal with its U, which suits insulators: a U favours moments, and an order of charges or orbitals that would open a gap can be missed."]}, "run_times": {"this_property": ["r²SCAN single point with force-theorem magnetic anisotropy, 2 runs (12 atoms, 196 k-points, spin-polarised): 85 s and 5.5 min (1,568-point k-mesh for the non-self-consistent bands) on 16 vCPUs (Intel Xeon).", "pymatgen, Ewald sums of magnetic dipoles: 1 s on 4 vCPUs (Intel Xeon).", "Together these used 1.8 vCPU-hours."]}}